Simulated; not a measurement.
{"material": "amorphous SiO₂/largely crystalline HfO₂ with an oxide layer of 75% Te and 25% Dy", "family": "dipole layers between amorphous silica and largely crystalline hafnia", "design": {"dopant": "Te", "codopant": "Dy", "share": 25}, "added_cations_1e14_per_cm2": {"Dy": 1.81, "Te": 5.44}, "method": "Learned potentials made this structure. NEP89 quenched the two films, and PET-MAD relaxed them, and then, with every mass set to 25 u, melted the middle of the stack at 5000 K, held it at 3200 K for 4.5 ps, cooled it to 1400 K in 9 ps and then to 100 K, and relaxed it. r²SCAN in our DFT code at 500 eV (PAW, Γ point, dipole correction) then relaxed it for up to 12 steps, towards 0.12 eV/Å. Atoms tagged 0 stayed where the potentials put them, and those tagged 2 moved as one body. The undoped stacks' and crystalline oxides' values were calculated beforehand in our DFT code, with the same PAW files. A threshold shift is the vacuum step of a blank, which is the same stack with a layer of HfO₂, less this stack's. The learned potential is poor for open 4f shells, so it melted Y in place of Dy, and only the DFT relaxation tells the two apart. There Dy is trivalent, with its 4f electrons held in the core, so their levels are left out of the gap.", "check_against_measurements": "This method missed its check: for six elements, differences between mean shifts were 0.32 V off, where 0.25 was allowed and predicting no change gives 0.44. That supports a large change's direction, and not its size. The other quantities are unchecked. Measured with Dy alone, in other stacks: about −0.25 V from a 1 nm cap, of which an unknown share reached the interface (Van Elshocht et al., Journal of Vacuum Science and Technology B 27, 209, 2009). No measured shift was compared for Te.", "limits": "There is no silicon channel, gate metal or fixed charge, and the layer was put at the interface by hand. The potentials have no explicit long-range electrostatics. PET-MAD's energies favour large dipoles more than r²SCAN's do, so it probably exaggerates differences between layers. The slab's free faces can set its gap. The melt's height is fixed by an assumed volume for each oxide, which the added thickness mostly repeats.", "note": "This is one small glass. Its step scatters from glass to glass by 0.6 to 1.2 V, depending on the layer, so only the mean of many is a prediction. A state's shares are as our DFT code divides it among the atoms, and another division would give other shares.", "caution": "Some of these results are doubtful; see the notes after them.", "zero_of_the_shifts": "The blank only adds HfO₂ to HfO₂, which should shift nothing, yet its vacuum step lies 0.26 ± 0.05 V from that of the stack with no layer, for an unknown cause. So the zero of these shifts is unsure by about that much, and those from the blank were mostly more negative than the measured ones.", "threshold_shift_of_all_cells_V": {"mean": -0.775, "standard_error": 0.076, "cells": 127, "mean_from_the_stack_with_no_layer": -0.503}, "r2SCAN": {"vacuum_step_hafnia_less_silica_eV": -0.937, "slab_gap_eV": 3.198, "highest_filled_state_shares": {"O": 0.71, "Si": 0.0, "Hf": 0.05, "Dy": 0.01, "Te": 0.23}, "lowest_empty_state_shares": {"O": 0.44, "Si": 0.0, "Hf": 0.14, "Dy": 0.01, "Te": 0.42}, "threshold_shift_V": -0.588, "largest_force_left_eV_per_angstrom": 0.104, "dopants": {"Dy": {"effective_coordination_number": 5.18, "oxygen_bond_angstrom": 2.271, "share_of_its_oxygens_on_Si": 0.18, "share_of_its_oxygens_on_Hf": 0.45}, "Te": {"effective_coordination_number": 3.3, "oxygen_bond_angstrom": 1.931, "share_of_its_oxygens_on_Si": 0.37, "share_of_its_oxygens_on_Hf": 0.32}}, "Si_O_Si_bridges": 43, "oxygens_on_one_Si": 10, "O_O_bonds": 0}, "structure_from_the_learned_potentials": {"cell_angstrom": [10.5, 10.5, 30.0], "elements": "O Si Si O O O Si O O O O Si O Si Si O Si Si O O O Si Si O O O O O O O O O Si O O O Si Si O O O Si O O O O Si O Si O Si O O O O Si O O Si Si O O Si Si O O Si O Si O O O Hf O O Hf O O Hf O O O Hf Hf Hf O O Hf O O Hf O O Hf O O O Hf O O O O O O Hf Hf O O O O O O O O O O O Hf Hf O O O O O O Hf Hf O O Hf O O Hf Hf Hf O O O O Hf O Hf Hf Hf O Dy O Te O O O Te O O Te O Dy O O Te O O O Te Te O O", "tags": "11011110011110101111101110110111100101000000001100000110011111001001000012212211222112212211122211111112211121121222122111212212221122222111122111111111111111111111111", "positions_angstrom": [[1.46, 2.576, 9.807], [1.665, 7.985, 9.425], [0.545, 3.571, 8.9], [0.646, 2.158, 12.299], [10.487, 4.656, 10.007], [7.417, 2.685, 12.054], [3.582, 0.965, 13.137], [4.433, 6.752, 5.313], [5.133, 9.379, 5.809], [9.132, 9.973, 11.086], [4.856, 5.474, 9.532], [10.014, 6.117, 10.586], [7.282, 2.568, 14.578], [8.955, 9.348, 6.95], [6.607, 1.073, 14.261], [5.259, 4.156, 5.369], [8.182, 9.53, 12.383], [5.853, 7.671, 12.594], [9.073, 8.56, 13.35], [5.953, 1.762, 10.066], [10.059, 6.302, 12.174], [8.358, 6.497, 8.203], [3.717, 9.209, 11.294], [5.111, 3.807, 13.119], [3.178, 1.703, 11.737], [4.256, 7.725, 7.75], [8.63, 6.444, 9.79], [5.506, 8.107, 14.08], [6.817, 6.023, 8.127], [7.593, 0.249, 13.264], [6.954, 8.62, 11.874], [6.47, 0.362, 15.704], [5.796, 0.263, 9.509], [9.848, 2.943, 7.926], [9.446, 10.3, 8.164], [4.479, 7.833, 11.628], [4.066, 5.213, 5.747], [1.896, 2.673, 11.397], [5.896, 3.523, 7.779], [5.955, 1.586, 5.854], [10.474, 4.151, 5.636], [6.244, 3.152, 6.233], [1.408, 8.662, 7.987], [2.59, 8.597, 5.746], [10.284, 9.016, 6.024], [8.441, 7.936, 7.523], [7.3, 2.56, 10.478], [8.549, 1.709, 9.855], [6.064, 0.06, 6.467], [7.864, 3.404, 6.047], [1.165, 8.214, 6.453], [2.559, 4.74, 5.299], [1.379, 4.453, 7.803], [7.199, 9.97, 9.51], [2.377, 1.382, 14.208], [1.242, 4.994, 6.251], [0.971, 6.608, 6.282], [2.58, 6.642, 9.401], [0.751, 1.276, 13.657], [8.684, 0.101, 9.622], [4.661, 10.111, 10.397], [7.126, 4.078, 9.93], [9.262, 3.897, 6.711], [3.867, 6.323, 8.54], [2.342, 9.014, 10.469], [5.434, 0.229, 7.967], [4.122, 8.143, 6.152], [0.309, 7.43, 10.0], [6.134, 4.733, 8.841], [9.126, 5.378, 7.353], [7.634, 10.082, 6.31], [3.843, 5.244, 7.346], [5.384, 5.186, 20.519], [5.551, 7.673, 22.884], [5.55, 10.396, 22.69], [0.088, 2.333, 19.428], [9.05, 7.672, 22.882], [7.302, 5.186, 24.645], [7.262, 7.454, 18.968], [0.595, 4.106, 20.166], [9.053, 10.396, 22.691], [0.3, 2.746, 24.695], [9.05, 3.894, 24.272], [9.218, 5.275, 20.527], [9.142, 2.903, 16.137], [3.8, 5.187, 24.645], [9.049, 2.422, 22.882], [3.986, 2.347, 19.282], [3.8, 7.995, 24.697], [7.3, 2.745, 24.701], [8.973, 10.097, 20.551], [3.818, 9.173, 20.796], [5.807, 3.34, 19.854], [9.052, 9.143, 24.274], [0.301, 7.995, 24.697], [0.301, 10.437, 24.648], [0.516, 10.238, 13.39], [2.012, 5.499, 20.526], [9.051, 0.975, 19.143], [7.297, 0.941, 21.025], [7.279, 6.087, 20.976], [3.837, 1.206, 20.966], [8.795, 8.95, 18.712], [0.3, 5.187, 24.645], [2.051, 3.893, 24.272], [5.112, 0.027, 17.064], [3.432, 4.186, 19.778], [3.819, 6.333, 21.114], [7.3, 10.436, 24.648], [8.91, 6.309, 18.93], [3.929, 1.744, 17.335], [9.052, 5.146, 22.688], [5.624, 0.94, 18.99], [2.051, 10.395, 22.691], [5.551, 5.147, 22.689], [5.551, 2.422, 22.885], [0.294, 1.013, 21.064], [5.551, 3.893, 24.272], [7.3, 6.558, 23.172], [0.267, 6.451, 21.126], [3.401, 9.86, 12.769], [5.659, 9.036, 18.447], [2.051, 2.421, 22.883], [0.415, 9.219, 20.001], [3.801, 2.746, 24.698], [3.8, 1.306, 23.173], [5.585, 10.04, 20.55], [7.301, 7.994, 24.699], [2.05, 5.146, 22.689], [2.051, 9.142, 24.273], [0.285, 10.084, 17.178], [2.619, 9.478, 18.514], [0.3, 6.557, 23.171], [5.552, 9.143, 24.274], [0.299, 1.307, 23.172], [2.05, 7.673, 22.881], [3.8, 10.437, 24.649], [5.681, 6.216, 18.91], [6.487, 5.215, 15.129], [2.188, 10.322, 20.468], [8.73, 3.417, 19.947], [7.3, 1.307, 23.174], [3.8, 6.558, 23.171], [7.351, 2.17, 19.233], [7.382, 7.272, 16.904], [3.444, 7.956, 14.844], [2.001, 1.49, 19.129], [0.094, 8.523, 18.172], [1.933, 6.77, 19.004], [2.328, 4.131, 11.919], [7.678, 2.496, 17.34], [7.968, 6.365, 15.414], [10.399, 1.869, 14.879], [6.159, 6.092, 12.404], [3.618, 7.728, 18.619], [5.089, 1.184, 13.638], [1.941, 0.883, 16.706], [3.351, 6.016, 13.73], [3.524, 7.271, 16.823], [3.98, 5.201, 12.224], [1.144, 7.792, 14.496], [9.086, 4.863, 15.937], [0.148, 2.609, 17.431], [6.992, 4.208, 13.328], [0.41, 8.256, 12.876], [7.24, 8.864, 20.621], [3.578, 9.972, 15.971]]}, "structure_after_r2SCAN": {"cell_angstrom": [10.5, 10.5, 30.0], "elements": "O Si Si O O O Si O O O O Si O Si Si O Si Si O O O Si Si O O O O O O O O O Si O O O Si Si O O O Si O O O O Si O Si O Si O O O O Si O O Si Si O O Si Si O O Si O Si O O O Hf O O Hf O O Hf O O O Hf Hf Hf O O Hf O O Hf O O Hf O O O Hf O O O O O O Hf Hf O O O O O O O O O O O Hf Hf O O O O O O Hf Hf O O Hf O O Hf Hf Hf O O O O Hf O Hf Hf Hf O Dy O Te O O O Te O O Te O Dy O O Te O O O Te Te O O", "tags": "11011110011110101111101110110111100101000000001100000110011111001001000012212211222112212211122211111112211121121222122111212212221122222111122111111111111111111111111", "positions_angstrom": [[1.45, 2.552, 9.799], [1.651, 7.963, 9.414], [0.545, 3.571, 8.9], [0.609, 1.987, 12.259], [10.489, 4.644, 10.005], [7.382, 2.603, 12.044], [3.533, 0.832, 13.134], [4.433, 6.752, 5.313], [5.133, 9.379, 5.809], [9.116, 9.885, 11.067], [4.86, 5.48, 9.528], [10.0, 6.094, 10.578], [7.199, 2.407, 14.565], [8.955, 9.348, 6.95], [6.558, 0.899, 14.232], [5.259, 4.156, 5.369], [8.155, 9.391, 12.338], [5.827, 7.521, 12.546], [9.065, 8.468, 13.33], [5.931, 1.724, 10.059], [10.048, 6.241, 12.168], [8.358, 6.497, 8.203], [3.719, 9.116, 11.277], [5.065, 3.669, 13.142], [3.141, 1.566, 11.727], [4.256, 7.725, 7.75], [8.617, 6.424, 9.791], [5.48, 7.972, 14.029], [6.817, 6.023, 8.127], [7.514, 0.114, 13.181], [6.961, 8.436, 11.827], [6.48, 0.141, 15.652], [5.788, 0.221, 9.51], [9.848, 2.943, 7.926], [9.446, 10.3, 8.164], [4.453, 7.715, 11.579], [4.066, 5.213, 5.747], [1.863, 2.551, 11.396], [5.896, 3.523, 7.779], [5.955, 1.586, 5.854], [10.474, 4.151, 5.636], [6.244, 3.152, 6.233], [1.408, 8.662, 7.987], [2.59, 8.597, 5.746], [10.284, 9.016, 6.024], [8.441, 7.936, 7.523], [7.279, 2.522, 10.465], [8.535, 1.67, 9.861], [6.064, 0.06, 6.467], [7.864, 3.404, 6.047], [1.165, 8.214, 6.453], [2.559, 4.74, 5.299], [1.379, 4.453, 7.803], [7.194, 9.937, 9.502], [2.329, 1.244, 14.206], [1.242, 4.994, 6.251], [0.971, 6.608, 6.282], [2.559, 6.617, 9.375], [0.706, 1.133, 13.637], [8.679, 0.064, 9.624], [4.689, 10.026, 10.414], [7.111, 4.045, 9.93], [9.262, 3.897, 6.711], [3.867, 6.323, 8.54], [2.342, 8.984, 10.451], [5.434, 0.229, 7.967], [4.122, 8.143, 6.152], [0.294, 7.409, 9.993], [6.134, 4.733, 8.841], [9.126, 5.378, 7.353], [7.634, 10.082, 6.31], [3.843, 5.244, 7.346], [5.425, 4.93, 20.488], [5.594, 7.392, 22.859], [5.593, 10.115, 22.665], [0.126, 2.079, 19.409], [9.093, 7.391, 22.857], [7.345, 4.905, 24.62], [7.3, 7.196, 18.949], [0.632, 3.844, 20.152], [9.096, 10.115, 22.666], [0.343, 2.465, 24.67], [9.094, 3.612, 24.247], [9.261, 5.016, 20.504], [9.164, 2.721, 16.163], [3.843, 4.906, 24.62], [9.092, 2.141, 22.857], [4.034, 2.1, 19.266], [3.843, 7.714, 24.672], [7.343, 2.464, 24.676], [9.006, 9.837, 20.528], [3.851, 8.925, 20.755], [5.844, 3.079, 19.838], [9.095, 8.862, 24.249], [0.344, 7.714, 24.672], [0.344, 10.156, 24.623], [0.523, 10.087, 13.4], [2.054, 5.232, 20.505], [9.09, 0.716, 19.125], [7.335, 0.675, 20.999], [7.32, 5.827, 20.96], [3.867, 0.951, 20.939], [8.844, 8.703, 18.681], [0.342, 4.906, 24.62], [2.094, 3.612, 24.247], [5.157, -0.203, 17.045], [3.474, 3.928, 19.757], [3.857, 6.075, 21.085], [7.343, 10.154, 24.623], [8.948, 6.056, 18.908], [3.976, 1.498, 17.325], [9.095, 4.865, 22.663], [5.664, 0.686, 18.967], [2.094, 10.114, 22.666], [5.594, 4.866, 22.664], [5.594, 2.141, 22.86], [0.338, 0.751, 21.037], [5.594, 3.612, 24.247], [7.343, 6.277, 23.147], [0.314, 6.19, 21.099], [3.383, 9.727, 12.765], [5.693, 8.791, 18.402], [2.094, 2.14, 22.858], [0.454, 8.956, 19.971], [3.844, 2.465, 24.673], [3.843, 1.025, 23.148], [5.616, 9.777, 20.521], [7.344, 7.713, 24.674], [2.093, 4.865, 22.664], [2.094, 8.861, 24.248], [0.325, 9.864, 17.161], [2.622, 9.184, 18.485], [0.343, 6.276, 23.146], [5.594, 8.862, 24.249], [0.342, 1.026, 23.147], [2.093, 7.392, 22.856], [3.844, 10.156, 24.624], [5.746, 5.94, 18.876], [6.469, 5.057, 15.157], [2.227, 10.063, 20.44], [8.772, 3.16, 19.914], [7.343, 1.026, 23.149], [3.843, 6.277, 23.146], [7.392, 1.91, 19.219], [7.426, 7.074, 16.884], [3.41, 7.807, 14.79], [2.034, 1.216, 19.083], [0.136, 8.303, 18.138], [1.979, 6.482, 18.955], [2.292, 3.981, 11.991], [7.694, 2.225, 17.314], [7.974, 6.175, 15.391], [10.299, 1.723, 14.812], [6.094, 5.931, 12.376], [3.616, 7.452, 18.536], [5.034, 1.048, 13.645], [1.987, 0.669, 16.704], [3.323, 5.886, 13.664], [3.49, 7.039, 16.745], [3.96, 5.034, 12.197], [1.113, 7.655, 14.496], [9.056, 4.683, 15.948], [0.172, 2.388, 17.413], [6.936, 4.034, 13.369], [0.403, 8.142, 12.878], [7.273, 8.602, 20.597], [3.604, 9.772, 15.956]]}, "notes_on_the_results": {"known_limit": "Where our DFT code holds a lanthanide's 4f shell in the core, it uses pslibrary's PAW files with an added f projector. That projector was set by agreement with VASP, so a repeat in VASP isn't wholly independent. "}, "run_times": ["melt and quench of 2 cells with the learned potential PET-MAD, 64 runs (167 atoms): 2,079 to 9,464 s each on 4 vCPUs (AMD EPYC, Intel Xeon).", "r²SCAN relaxation in our DFT code, 127 runs (167 atoms): 166 to 764 s each on 16 vCPUs (AMD EPYC, Intel Xeon).", "HSE06 single point in our DFT code, 4 runs (167 atoms): 463 to 773 s each on 16 vCPUs (AMD EPYC)."]}